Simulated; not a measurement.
{"formula": "Ni2Pt3Ag", "space_group": "P-3m1", "property": "electric field gradients and quadrupole couplings", "method": {"name": "r²SCAN", "program": "our DFT code", "known_error": "These runs use our DFT code's usual PAW data, as the ground state did."}, "notes": ["The gradients are for atoms at rest. Vzz is the tensor's principal value of largest size. A coupling is the size of eQVzz/h, for the isotope's tabulated quadrupole moment Q (Stone, IAEA, INDC(NDS)-0833, 2021). A site's number counts its element's sites in the structure's order.", "Spin–orbit coupling is left out, which can move the gradients at and beside Pt. In our tests it moved some heavy elements' by next to nothing, and Bi's in Bi₂Se₃ by over half.", "The gradients are those of the magnetic state, whose order, uneven filling of the orbitals or slight distortion can give a site a gradient or an asymmetry that the structure's symmetry forbids. Where it makes a site's atoms differ, the largest is given. An NQR line leaves out the hyperfine field of that order, which would split it.", "The remaining notes are on the crystal's structure and ground state.", "r²SCAN can give a metal moments that are too large, or that the real one lacks, and can choose the wrong order."], "caution": "Some of these results are doubtful; see the notes after them.", "structure": {"cell": {"a": 2.745, "c": 13.167}, "sites": [["Ni", "2d", "1/3", "2/3", 0.159], ["Pt", "1a", 0, 0, 0], ["Pt", "2d", "1/3", "2/3", 0.6855], ["Ag", "1b", 0, 0, 0.5]], "relaxed_in": "r²SCAN", "starting_structure": "a calculated one from the Open Quantum Materials Database"}, "values": {"sites": {"Ni": {"Vzz_1e21_V_per_m2": -2.15, "asymmetry": 0.0, "isotope": "61Ni", "quadrupole_coupling_size_MHz": 8.42, "highest_NQR_line_MHz": 4.21}, "Pt1": {"Vzz_1e21_V_per_m2": 1.81, "asymmetry": 0.0, "Vzz_axis": "along c"}, "Pt2": {"Vzz_1e21_V_per_m2": 8.81, "asymmetry": 0.0, "Vzz_axis": "along c"}, "Ag": {"Vzz_1e21_V_per_m2": -2.57, "asymmetry": 0.0}}}, "ground_state": {"method": "r²SCAN", "program": "our DFT code", "energy_above_hull_meV_per_atom": 23, "magnetic_order": "ferromagnetic"}, "notes_on_the_results": {"notes": ["At Pt1, a coarser mesh of k-points changes the gradient by 16%.", "By Löwdin's projections in our DFT code, Pt1's d orbitals hold 9.02 electrons, and dxy + dx²−y² − (dxz + dyz)/2 − dz² is −0.07, with z along the axis of Vzz; Pt2's d orbitals hold 9.05 electrons, and dxy + dx²−y² − (dxz + dyz)/2 − dz² is −0.14, with z along the axis of Vzz. These counts move charge from anions to cations, so they compare only between sites with like neighbours, and to about 0.03 electron. A positive imbalance makes Vzz more positive, but uneven p orbitals, which aren't counted, often outweigh it.", "The gradient at Pt1 and Pt2 is what is left of large parts that cancel.", "The gradient at Ni is less sure than the known error says. In our repeats of gradients over 0.3 × 10²¹ V/m² that passed our other checks, our DFT code's and VASP's sizes differed by over a quarter at 17 of 48 sites of Ni, against 4% of the sites of most other elements.", "At Ni and Ag, a coarser mesh of k-points may change the gradient by up to a quarter, or by 0.04 × 10²¹ V/m² where it is small.", "We haven't compared a gradient at Pt1 and Pt2 with measurement, so the known error doesn't cover it."]}, "run_times": {"this_property": ["Our DFT code, r²SCAN single point with electric field gradients (6 atoms, 4,500 k-points, spin-polarised): 56 s on 16 vCPUs (Intel Xeon).", "Our DFT code, r²SCAN single point with electric field gradients on a coarser k-mesh as a check (6 atoms, 2,304 k-points, spin-polarised): 75 s on 4 vCPUs (Intel Xeon).", "Our DFT code, r²SCAN single point (6 atoms, 1,296 k-points, spin-polarised): 60 s on 4 vCPUs (AMD EPYC).", "Together these used 24 vCPU-minutes."]}}